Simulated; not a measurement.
{"formula": "Ba3RuN3", "space_group": "Cmcm", "property": "electric field gradients and quadrupole couplings", "method": {"name": "r²SCAN", "program": "dft", "known_error": "In our tests on 74 crystals, none a known magnet or with a U, 83 quadrupole couplings lay typically 10% from the measured ones, but small ones can be far off, and in four salts with nearly degenerate d orbitals Fe's Mössbauer splittings were mostly 1.6 to 3 times too large."}, "notes": ["The gradients are for atoms at rest. Vzz is the tensor's principal value of largest size. A coupling is the size of eQVzz/h, for the isotope's tabulated quadrupole moment Q (Stone, IAEA, INDC(NDS)-0833, 2021). A site's number counts its element's sites in the structure's order.", "The gradients are those of the magnetic state, whose order, uneven filling of the orbitals or slight distortion can give a site a gradient or an asymmetry that the structure's symmetry forbids. Where it makes a site's atoms differ, the largest is given. An NQR line leaves out the hyperfine field of that order, which would split it.", "The remaining notes are on the crystal's structure and ground state.", "r²SCAN can give a metal moments that are too large, or that the real one lacks, and can choose the wrong order."], "caution": "Some of these results are doubtful; see the notes after them.", "structure": {"cell": {"a": 9.131, "b": 11.232, "c": 5.814}, "sites": [["Ba", "4c", 0, 0.1086, 0.25], ["Ba", "8g", 0.2015, 0.381, 0.25], ["Ru", "4c", 0, 0.7002, 0.25], ["N", "4c", 0, 0.8728, 0.25], ["N", "8g", 0.1848, 0.6334, 0.25]], "relaxed_in": "r²SCAN", "starting_structure": "a calculated one from the Alexandria database"}, "values": {"sites": {"Ba1": {"Vzz_1e21_V_per_m2": -16.9, "asymmetry": 0.69, "isotope": "137Ba", "quadrupole_coupling_size_MHz": 96.3, "highest_NQR_line_MHz": 51.9}, "Ba2": {"Vzz_1e21_V_per_m2": 16.0, "asymmetry": 0.4, "isotope": "137Ba", "quadrupole_coupling_size_MHz": 91.4, "highest_NQR_line_MHz": 46.9}, "Ru": {"Vzz_1e21_V_per_m2": -4.11, "asymmetry": 0.4, "isotope": "101Ru", "quadrupole_coupling_size_MHz": 45.7, "highest_NQR_line_MHz": 13.3}, "N1": {"Vzz_1e21_V_per_m2": -2.18, "asymmetry": 0.83, "Vzz_axis": "along c", "isotope": "14N", "quadrupole_coupling_size_MHz": 1.08, "highest_NQR_line_MHz": 1.03}, "N2": {"Vzz_1e21_V_per_m2": 1.72, "asymmetry": 0.93, "Vzz_axis": "at 58° to its shortest bond (to Ru)", "isotope": "14N", "quadrupole_coupling_size_MHz": 0.85, "highest_NQR_line_MHz": 0.835}}}, "ground_state": {"method": "r²SCAN", "program": "dft", "energy_above_hull_meV_per_atom": 45, "magnetic_order": "antiferromagnetic"}, "notes_on_the_results": {"notes": ["By Löwdin's projections, N1's p orbital along the axis of Vzz holds 1.45 electrons, and the two across it 1.32 each on average; N2's p orbital along the axis of Vzz holds 1.32 electrons, and the two across it 1.37 each on average. These counts move charge from anions to cations, so they compare only between sites with like neighbours, and to about 0.03 electron. In our tests an imbalance of under 0.2 electron followed the gradient poorly.", "At Ba1, Ba2 and Ru, a coarser mesh of k-points may change the gradient by up to a quarter, or by 0.04 × 10²¹ V/m² where it is small.", "Where the asymmetry is near 1, Vzz's sign and axis say little.", "The remaining notes are on the crystal's structure and ground state.", "The crystal lies 45 meV per atom above another structure of this formula, one from the Materials Project in space group P6_3/m.", "The ground state's bands, in r²SCAN, touch or overlap only slightly, and that functional can close a real gap.", "The ground state leaves out spin–orbit coupling, which is strong on Ru, and can change or remove the moments, and with them the order and any gap."]}, "run_times": {"this_property": ["r²SCAN single point with electric field gradients, 2 runs (14 atoms, spin-polarised): 88 s (288 k-points) and 3.3 min (648 k-points) on 16 vCPUs (Intel Xeon).", "r²SCAN single point (14 atoms, 288 k-points, spin-polarised): 2.4 min on 16 vCPUs (Intel Xeon).", "Together these used 1.9 vCPU-hours."]}}